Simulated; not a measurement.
{"formula": "ScCoAl4", "space_group": "Pmma", "property": "orbital make-up of the electronic states", "method": {"name": "r²SCAN, with Löwdin's projections of the states", "program": "our DFT code", "known_error": "In our tests on 61 crystals, our DFT code and VASP agreed within 0.05 eV on a centre and 1 point on a share nine times in ten, but another choice of orbitals often changes a share by 10 to 60% of itself, and typically moves a centre by 0.1 eV, or by 0.3 for an early metal's d and 0.7 for a metal's p."}, "notes": ["Our DFT code projects the states on free atoms' orbitals, made orthogonal by Löwdin's method, and our own script averages over energy, so counts and shares are approximate.", "A shell's centre is the mean energy of the middle 80% of its filled states, over all its element's atoms, and its marks are the means around their 10% and 90% points. Its count includes its share of the bonds, so a formally empty shell has one too.", "Energies are from the Fermi level, and states are counted down to −12 eV, or −17 for Sc 3d and Al 3p. A shell may have gaps between its marks, so its centre is a mean and needn't be a level. Weight in a distant band can pull a mark far out, and the centre too.", "Densities of states are of both spins, and are converged to about 5%, except beside narrow peaks and in dips. Those at the Fermi level are averaged over about 0.1 eV, so beside a steep edge they take in its tail.", "The rest of the states lies in shells that aren't named, such as most elements' outer s, or in no orbital, as between the atoms. Most metals' empty p shells aren't projected on, so their neighbours' counts and shares take in part of that weight.", "The d shell of Sc is wide enough to take in part of the neighbours' states, so its weight in the filled states and at the Fermi level can be too high.", "The remaining notes are on the crystal's structure and ground state.", "r²SCAN puts the magnetic metals Cr, Fe and Co too low in energy beside many of their compounds, so one that has been made can seem unstable, most of all where that element is among its competing phases."], "values": {"filled_shells": {"Sc 3d": {"electrons_per_atom": 1.9, "centre_eV": -2.34, "lower_mark_eV": -5.4, "upper_mark_eV": -0.6}, "Co 3d": {"electrons_per_atom": 8.1, "centre_eV": -2.33, "lower_mark_eV": -3.8, "upper_mark_eV": -1.2}, "Al 3p": {"electrons_per_atom": 2.3, "centre_eV": -4.09, "lower_mark_eV": -8.3, "upper_mark_eV": -1.2}}, "states_at_the_fermi_level_per_eV_per_atom": 0.33, "mean_states_per_eV_per_atom_in_ranges_from_the_fermi_level": {"−1.5 to 0 eV": 0.39, "−0.3 to 0 eV": 0.16, "0 to 0.3 eV": 0.69, "0 to 1.5 eV": 0.61}, "shares_at_the_fermi_level_percent": {"Sc 3d": 36, "Co 3d": 26, "Al 3p": 22, "the rest": 15}, "states_at_the_fermi_level_per_eV_per_atom_of_its_element": {"Sc 3d": 0.72, "Co 3d": 0.52, "Al 3p": 0.11}}, "structure": {"cell": {"a": 7.532, "b": 3.892, "c": 6.49}, "sites": [["Sc", "2e", 0.25, 0, 0.3898], ["Co", "2e", 0.25, 0, 0.8016], ["Al", "2a", 0, 0, 0], ["Al", "2f", 0.25, 0.5, 0.0498], ["Al", "4j", 0.0671, 0.5, 0.6902]], "relaxed_in": "r²SCAN", "starting_structure": "a calculated one from the Alexandria database"}, "ground_state": {"method": "r²SCAN", "program": "our DFT code", "energy_above_hull_meV_per_atom": 66, "magnetic_order": "none"}, "notes_on_the_results": {"notes": ["Within 1.5 eV of the Fermi level the density of states, per eV and atom and averaged over about 0.1 eV, is highest (0.88) at +0.30 eV. It stays above half of that from +0.03 to +0.93 eV. Within 1.5 eV of the Fermi level it is lowest (0.12) at −0.25 eV."]}, "run_times": {"this_property": ["Our DFT code, r²SCAN single point with density of states (12 atoms, 270 k-points, 1,530-point k-mesh for the density of states): 26 s on 16 vCPUs (AMD EPYC)."]}}